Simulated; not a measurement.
{"formula": "LiCoPO4", "space_group": "Pnma", "property": "magnetic ordering temperature, exchange couplings and magnons", "method": {"name": "r²SCAN+U (U = 2.3 eV on Co) fit to collinear orders' energies, with a classical Monte Carlo", "program": "The DFT code and UppASD 6.0.2", "known_error": "On oxides and fluorides with a U it was mostly too low, and came within a quarter of the measured ordering temperature for 7 of 9 in our first test but only 1 of 11 in a second, where it gave 0.1 to 2 times the measured one, and it was far too high for a ferromagnetic iodide."}, "notes": ["The couplings are from the energies of collinear orders, with the relaxed crystal held. 15 runs were made, in cells of up to 56 atoms. The k-meshes have 16 to 36 points.", "The magnons are from linear spin-wave theory without anisotropy.", "The Curie–Weiss temperature is much rougher than an ordering temperature, and can have the wrong sign where couplings compete.", "A coupling's neighbours are the number of such pairs that an atom of its first site has, on average.", "With the same couplings, quantum spins S would have mean-field and Curie–Weiss temperatures (S + 1)/S times as large as these classical ones.", "With a U the couplings and magnons may still be too strong. Classical spins order too low, which can hide that in the temperature.", "The remaining notes are on the crystal's structure and ground state.", "In our tests on oxides, the gap in r²SCAN with a U missed measured ones by 0.5 eV on average, and was about as often too wide as too narrow.", "r²SCAN+U can choose the wrong magnetic order, or give one to a crystal that really has none."], "values": {"neel_temperature_K": 18, "mean_field_temperature_K": 28, "curie_weiss_temperature_K": -41, "model_keeps_the_order": true, "magnon_bandwidth_meV": 6.3, "fastest_magnon_speed_km_per_s": 2.2, "slowest_magnon_speed_km_per_s": 0.83, "mean_spins_with_what_they_induce_μB": {"Co": 3.0}, "chief_couplings": [{"pair": "Co–Co", "distance_Å": 3.84, "neighbours": 4, "spins": "opposed", "J_meV": -1.58}, {"pair": "Co–Co", "distance_Å": 4.7, "neighbours": 2, "spins": "parallel", "J_meV": 0.07}, {"pair": "Co–Co", "distance_Å": 5.35, "neighbours": 2, "spins": "opposed", "J_meV": -1.25}, {"pair": "Co–Co", "distance_Å": 5.53, "neighbours": 2, "spins": "parallel", "J_meV": 0.08}, {"pair": "Co–Co", "distance_Å": 5.69, "neighbours": 2, "spins": "parallel", "J_meV": 0.03}, {"pair": "Co–Co", "distance_Å": 5.93, "neighbours": 2, "spins": "parallel", "J_meV": -1.0}, {"pair": "Co–Co", "distance_Å": 6.45, "neighbours": 2, "spins": "opposed", "J_meV": -0.02}]}, "measured": ["The measured magnetic order is antiferromagnetic, with the spins slightly canted, at 5 K, by neutron diffraction, on a single crystal (Fogh et al., arXiv:1903.08909, 2019).", "The measured Néel temperature is 21.6 K, by magnetometry and neutron diffraction, on a single crystal (Fogh et al., arXiv:1706.05203, 2017).", "A real order can be non-collinear, or repeat over a longer distance than any of the few arrangements that are calculated.", "Measured: Curie-Weiss temperature -90 K.", "Measured: Néel temperature 23 K (olivine)."], "structure": {"cell": {"a": 10.178, "b": 5.926, "c": 4.704}, "sites": [["Li", "4a", 0, 0, 0], ["Co", "4c", 0.2189, 0.25, 0.4796], ["P", "4c", 0.4049, 0.25, 0.916], ["O", "4c", 0.0454, 0.25, 0.7073], ["O", "4c", 0.402, 0.25, 0.2393], ["O", "8d", 0.1662, 0.5441, 0.2781]], "relaxed_in": "r²SCAN+U (U = 2.3 eV on Co)", "starting_structure": "a measured one from the Crystallography Open Database"}, "ground_state": {"method": "r²SCAN+U", "program": "dft", "energy_above_hull_meV_per_atom": 0, "magnetic_order": "antiferromagnetic"}, "notes_on_the_results": {"notes": ["They are fitted to E = −Σ J e·e over pairs of unit vectors, so a positive J favours parallel spins. There are 7 couplings, out to 6.4 Å, which take in those of longer bonds. The fit misses the energies by 0.01 meV per spin, where those energies span 8.8 meV per spin.", "All of one atom's couplings add up to: Co +7.21 meV. In such a sum each counts as positive where it favours this order. In the model, parallel spins lie 8.8 meV per spin above this order, with the structure held.", "In the model this order is stable against every small turn, so no spiral, canting or other order lies lower."]}, "run_times": {"this_property": ["r²SCAN+U single point, 3 runs (28 atoms, 36 k-points, spin-polarised): 21 to 33 s each on 4 vCPUs (AMD EPYC), summing to 85 s.", "r²SCAN+U single point, 12 runs (spin-polarised): from 12 s (28 atoms, 36 k-points) to 20 s (56 atoms, 16 k-points) on 16 vCPUs (AMD EPYC), summing to 3.2 min.", "UppASD, classical Heisenberg Monte Carlo temperature scan with the model's ground state and spin waves (4 spins and 32 couplings per cell, supercells of some thousands of spins): 24 s on 16 vCPUs (AMD EPYC).", "Together these used 64 vCPU-minutes."]}}